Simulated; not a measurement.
{"formula": "VRh2Pd", "space_group": "P4/mmm", "property": "orbital make-up of the electronic states", "method": {"name": "r²SCAN, with Löwdin's projections of the states", "program": "our DFT code", "known_error": "In our tests on 61 crystals, our DFT code and VASP agreed within 0.05 eV on a centre and 1 point on a share nine times in ten, but another choice of orbitals often changes a share by 10 to 60% of itself, and typically moves a centre by 0.1 eV, or by 0.3 for an early metal's d and 0.7 for a metal's p."}, "notes": ["Our DFT code projects the states on free atoms' orbitals, made orthogonal by Löwdin's method, and our own script averages over energy, so counts and shares are approximate.", "A shell's centre is the mean energy of the middle 80% of its filled states, over all its element's atoms, and its marks are the means around their 10% and 90% points. Its count includes its share of the bonds, so a formally empty shell has one too.", "Energies are from the Fermi level, and states are counted down to −12 eV, or −17 for V 3d. A shell may have gaps between its marks, so its centre is a mean and needn't be a level. Weight in a distant band can pull a mark far out, and the centre too.", "Densities of states are of both spins, and are converged to about 5%, except beside narrow peaks and in dips. Those at the Fermi level are averaged over about 0.1 eV, so beside a steep edge they take in its tail.", "The rest of the states lies in shells that aren't named, such as most elements' outer s, or in no orbital, as between the atoms. Most metals' empty p shells aren't projected on, so their neighbours' counts and shares take in part of that weight.", "The remaining notes are on the crystal's structure and ground state.", "r²SCAN can give a metal moments that are too large, or that the real one lacks, and can choose the wrong order."], "structure": {"cell": {"a": 3.849, "c": 3.716}, "sites": [["V", "1a", 0, 0, 0], ["Rh", "2e", 0, 0.5, 0.5], ["Pd", "1c", 0.5, 0.5, 0]], "relaxed_in": "r²SCAN", "starting_structure": "a calculated one from the Alexandria database"}, "values": {"filled_shells": {"V 3d": {"electrons_per_atom": 3.7, "centre_eV": -2.38, "lower_mark_eV": -5.1, "upper_mark_eV": -0.4}, "Rh 4d": {"electrons_per_atom": 8.2, "centre_eV": -3.0, "lower_mark_eV": -5.3, "upper_mark_eV": -0.9}, "Pd 4d": {"electrons_per_atom": 9.1, "centre_eV": -3.95, "lower_mark_eV": -5.6, "upper_mark_eV": -1.5}}, "states_at_the_fermi_level_per_eV_per_atom": 0.94, "mean_states_per_eV_per_atom_in_ranges_from_the_fermi_level": {"−1.5 to 0 eV": 0.96, "−0.3 to 0 eV": 0.85, "0 to 0.3 eV": 1.06, "0 to 1.5 eV": 1.31}, "shares_at_the_fermi_level_percent": {"Rh 4d": 51, "V 3d": 28, "Pd 4d": 16, "the rest": 5}, "states_at_the_fermi_level_per_eV_per_atom_of_its_element": {"V 3d": 1.05, "Rh 4d": 0.96, "Pd 4d": 0.6}}, "ground_state": {"method": "r²SCAN", "program": "our DFT code", "energy_above_hull_meV_per_atom": 76, "magnetic_order": "antiferromagnetic"}, "notes_on_the_results": {"notes": ["Within 1.5 eV of the Fermi level the density of states, per eV and atom and averaged over about 0.1 eV, is highest (1.90) at +1.05 eV. Within 1.5 eV of the Fermi level it is lowest (0.70) at −0.35 eV."]}, "run_times": {"this_property": ["Our DFT code, r²SCAN single point with density of states (8 atoms, 9×9×9 k-mesh, 17×17×17 k-mesh for the density of states, spin-polarised): 61 s on 16 vCPUs (AMD EPYC)."]}}